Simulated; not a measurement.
{"formula": "La2WO6", "space_group": "P2_12_12_1", "property": "orbital make-up of the electronic states", "method": {"name": "r²SCAN, with Löwdin's projections of the states", "program": "our DFT code", "known_error": "In our tests on 61 crystals, our DFT code and VASP agreed within 0.05 eV on a centre and 1 point on a share nine times in ten, but another choice of orbitals often changes a share by 10 to 60% of itself, and typically moves a centre by 0.1 eV, or by 0.3 for an early metal's d and 0.7 for a metal's p."}, "notes": ["Our DFT code projects the states on free atoms' orbitals, made orthogonal by Löwdin's method, and our own script averages over energy, so counts and shares are approximate.", "A shell's centre is the mean energy of the middle 80% of its filled states, over all its element's atoms, and its marks are the means around their 10% and 90% points. Its count includes its share of the bonds, so a formally empty shell has one too.", "What a shell has below the lowest energy that is counted, as in the 2s bands of N, O and F, is left out, so its count can be short.", "Energies are from the valence-band top, and states are counted down to −12 eV. A shell may have gaps between its marks, so its centre is a mean and needn't be a level. Weight in a distant band can pull a mark far out, and the centre too.", "The shares of the highest filled and the lowest empty state are means over any states that are degenerate with them. Those within 0.3 eV can differ, since a flatter band nearby can outweigh that state.", "The rest of the states lies in shells that aren't named, such as most elements' outer s, or in no orbital, as between the atoms. Most metals' empty p shells aren't projected on, so their neighbours' counts and shares take in part of that weight.", "The d shell of La is wide enough to take in part of the neighbours' states, so its weight in the filled states can be too high.", "The f shell of La is empty in the free atom, so its count is mixed in from other states, and its weight in the filled states depends much on the projection.", "r²SCAN puts the empty f levels of La too low, so their share of the lowest empty states can be too high.", "These states are calculated without spin–orbit coupling, which would split W 5d.", "The remaining notes are on the crystal's structure and ground state.", "A crystal with this formula and space group has been made, but this one began from another, predicted structure, and needn't have the same arrangement of atoms.", "In a wide-gap oxide of Ti, V, Nb, Ta, Mo or W, the gap in r²SCAN is typically 0 to 15% below the measured edge of absorption, by our tests."], "caution": "The crystal's structure or ground state is in some doubt; see the notes after the results.", "structure": {"cell": {"a": 5.468, "b": 9.042, "c": 21.733}, "sites": [["La", "4a", 0.0032, 0.239, 0.2993], ["La", "4a", 0.0362, 0.7493, 0.9326], ["La", "4a", 0.0326, 0.0865, 0.0653], ["La", "4a", 0.071, 0.113, 0.8357], ["W", "4a", 0.0108, 0.4876, 0.8123], ["W", "4a", 0.0574, 0.482, 0.0576], ["O", "4a", 0.1036, 0.823, 0.4032], ["O", "4a", 0.124, 0.843, 0.6345], ["O", "4a", 0.1691, 0.628, 0.7573], ["O", "4a", 0.18, 0.1016, 0.3808], ["O", "4a", 0.2067, 0.1274, 0.6419], ["O", "4a", 0.1894, 0.0434, 0.4976], ["O", "4a", 0.2136, 0.3363, 0.7815], ["O", "4a", 0.2297, 0.3327, 0.0199], ["O", "4a", 0.2415, 0.982, 0.7477], ["O", "4a", 0.2661, 0.6122, 0.0047], ["O", "4a", 0.2295, 0.454, 0.6199], ["O", "4a", 0.2595, 0.5589, 0.8702]], "relaxed_in": "r²SCAN", "starting_structure": "a calculated one from the Alexandria database"}, "values": {"filled_shells": {"La 5d": {"electrons_per_atom": 1.1, "centre_eV": -2.44, "lower_mark_eV": -4.3, "upper_mark_eV": -0.7}, "La 4f": {"electrons_per_atom": 0.2, "centre_eV": -1.37, "lower_mark_eV": -3.6, "upper_mark_eV": -0.3}, "W 5d": {"electrons_per_atom": 3.0, "centre_eV": -3.93, "lower_mark_eV": -4.4, "upper_mark_eV": -3.0}, "O 2p": {"electrons_per_atom": 4.8, "centre_eV": -1.88, "lower_mark_eV": -4.1, "upper_mark_eV": -0.4}}, "shares_within_0.3_eV_of_the_valence_band_top_percent": {"O 2p": 91, "La 5d": 2, "La 4f": 2, "the rest": 4}, "shares_within_0.3_eV_of_the_conduction_band_bottom_percent": {"W 5d": 61, "O 2p": 22, "La 5d": 10, "La 4f": 4, "the rest": 4}, "shares_of_the_highest_filled_state_percent": {"O 2p": 93, "La 4f": 2, "La 5d": 1, "the rest": 4}, "shares_of_the_lowest_empty_state_percent": {"W 5d": 62, "La 5d": 18, "O 2p": 15, "La 4f": 1, "the rest": 4}}, "ground_state": {"method": "r²SCAN", "program": "our DFT code", "energy_above_hull_meV_per_atom": 16, "magnetic_order": "none"}, "notes_on_the_results": {"notes": ["The remaining notes are on the crystal's structure and ground state.", "The crystal lies 16 meV per atom above another structure of this formula, one from the Materials Project in space group P2_12_12_1 too but with its atoms arranged differently."]}, "run_times": {"this_property": ["Our DFT code, r²SCAN single point with density of states (72 atoms, 45 k-points, 180-point k-mesh for the density of states): 17 min on 16 vCPUs (Intel Xeon)."]}}